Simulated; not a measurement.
{"formula": "Mg12RuIn6", "space_group": "R-3", "property": "plasma frequency and Fermi velocity", "method": {"name": "r²SCAN", "program": "The DFT code and BoltzTraP2 26.3.1", "known_error": "In our tests on 28 metals, its plasma frequencies missed the measured ones by 13% in the median and were mostly too high, most of all in the magnets Fe and FeSn, at 1.7 and 2.6 times the measured."}, "notes": ["BoltzTraP2 interpolated the bands from 1836 irreducible k-points. The sums over the Fermi surface are at 300 K, without spin–orbit coupling. The plasma frequency is Drude's, unscreened. All electrons are taken to have one mean free path λ, which isn't calculated. Correlations that make electrons heavier are left out."], "structure": {"cell": {"a": 10.532, "c": 12.935}, "sites": [["Mg", "18f", 0.0366, 0.1787, 0.8234], ["Mg", "18f", 0.0618, 0.8533, 0.4092], ["Ru", "3a", 0, 0, 0], ["In", "18f", 0.0301, 0.4321, 0.7094]], "relaxed_in": "r²SCAN", "starting_structure": "a calculated one from the Alexandria database"}, "values": {"plasma_frequency_eV": 3.58, "rms_fermi_velocity_1e5_m_per_s": 5.46, "resistivity_times_mean_free_path_1e-16_ohm_m2": 22.3, "lowest_plasma_frequency_eV": 3.54, "highest_plasma_frequency_eV": 3.66, "resistivity_times_mean_free_path_along_best_axis_1e-16_ohm_m2": 21.6, "resistivity_times_mean_free_path_along_worst_axis_1e-16_ohm_m2": 22.6}, "ground_state": {"method": "r²SCAN", "program": "dft", "energy_above_hull_meV_per_atom": 47, "magnetic_order": "none"}, "notes_on_the_results": {"notes": ["The plasma frequency is 3.54 eV in the ab plane and 3.66 along c, with a root mean square of 3.58. On their own k-mesh, these sums have 0.36 states per eV and atom at the Fermi level.", "The resistivity times λ is 22.6 × 10⁻¹⁶ Ω m² in the ab plane and 21.6 along c, with a harmonic mean of 22.3."]}, "run_times": {"this_property": ["r²SCAN single point with band energies, 10 runs (19 atoms, 108 k-points): from 12 s (bands at 232 k-points) to 2.3 min (bands at 672 k-points) on 16 vCPUs, summing to 11 min.", "BoltzTraP2, band interpolation and Boltzmann transport, 5 runs (19 atoms): from 3 s (8 bands, 35 irreducible k-points) to 22 s (8 bands, 1,836 irreducible k-points) on 4 vCPUs (Intel Xeon), summing to 39 s.", "Together these used 2.9 vCPU-hours."]}}